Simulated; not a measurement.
{"formula": "CaLaAu2Sb2", "space_group": "P6_3/mmc", "property": "optical response and colour of a metal", "method": {"name": "r²SCAN+rVV10", "program": "dft", "known_error": "In our tests on 21 metals, its reflectance near 633 nm missed the measured one by 4 percentage points in the median, but by 19 to 28 in copper, TiN and AuAl₂, and in an earlier test by 38 in VN."}, "notes": ["The spectrum is that of independent particles, without local fields or spin–orbit coupling. The free electrons' damping isn't calculated, but taken as 0.1 eV. The transitions between bands are smeared by 0.1 eV, and their lifetimes, which would smooth peaks and dips, are left out.", "A reflectance is a flat surface's at normal incidence, and the colour is that of its mirror reflection in daylight. They and ε are means over polarisations. The film is free-standing and has that mean ε, and the sunlight is AM1.5G. The sphere is far smaller than the wavelength, and a value for a range is a mean over photon energy. The dip is the lowest clear local minimum from 390 to 750 nm, and its place is only rough.", "r²SCAN+rVV10 puts the filled d bands of Au too high, so any transitions from them begin too low, in a true metal by some tenths of an eV. r²SCAN+rVV10 misplaces the f levels of La, so the transitions from or to them are unreliable.", "The lowest plasmon is taken as the first energy at which ε₁ rises through zero with an ε₂ under 2, or under 5 if that zero is sharp. The strongest peak of energy loss can lie far higher. Over 8 eV ε₁ often grazes zero, so the plasmon can be many eV wide, and another zero could have counted. Its energy hasn't been tested against measurement."], "values": {"unscreened_plasma_energy_of_free_electrons_eV": 2.39, "least_unscreened_plasma_energy_over_polarisations_eV": 2.13, "polarisation_of_plasmon_and_onset": "across c", "lowest_plasmon_eV": 12.57, "interband_onset_eV": null, "reflectance_percent": {"450 nm": 47, "550 nm": 37, "633 nm": 37, "650 nm": 38}, "permittivity_at_633_nm": {"ε1": 6.7, "ε2": 11}, "dip_in_reflectance": {"wavelength_nm": 590, "reflectance_percent": 36}, "interband_ε2": {"0.5 eV": 9.1, "0.75 eV": 4.3, "1 eV": 5.6, "1.25 eV": 15, "1.5 eV": 23, "2 eV": 11, "3 eV": 14, "5 eV": 8.9}, "colour_CIELAB": {"L*": 68, "a*": 2, "b*": -10, "C*": 10}, "sunlight_absorbed_by_an_opaque_piece_percent": 57, "daylight_through_a_10_nm_film_percent": 35, "width_of_hyperbolic_range_eV": 0.0, "absorption_of_a_small_sphere_in_water_um2_per_um3": {"400 to 700 nm": 12, "700 to 1350 nm": 4.1}, "mean_interband_ε2_from_800_to_2500_nm": 11}, "structure": {"cell": {"a": 4.616, "c": 16.989}, "sites": [["Ca", "2a", 0, 0, 0], ["La", "2b", 0, 0, 0.25], ["Au", "4f", "1/3", "2/3", 0.1486], ["Sb", "4f", "1/3", "2/3", 0.613]], "relaxed_in": "r²SCAN+rVV10", "starting_structure": "a calculated one, made by putting other elements into a structure from the Materials Project or the Crystallography Open Database and relaxing it with the learned potential PET-OMat"}, "ground_state": {"method": "r²SCAN+rVV10", "program": "dft", "energy_above_hull_meV_per_atom": 20, "magnetic_order": "none"}, "notes_on_the_results": {"notes": ["The free electrons' plasma energy is 2.39 eV (2.5 across c and 2.1 along c). The plasmon is given for light polarised across c, where the crystal conducts best. That polarisation's ε₁ first rises through zero at 0.61 eV, but with an ε₂ of 11 that is too damped to count as a plasmon. The lowest zero that is sharp, or has little loss, is the plasmon at 12.57 eV. By axis, the lowest plasmons are: none under 8 eV (a zero at 0.61 eV is too damped) across c and 0.52 eV along c.", "Up to 8 eV, the mean ε₂ of the transitions between bands has local peaks of 23 at 1.5 eV and 18 at 2.8 eV. For light polarised across c, the ε₂ of the transitions between bands is already over 1 at 0.3 eV, the lowest energy that is looked at, so no onset is given. A clear window, in which it stays under 1 just above the plasmon, is looked for only where the plasmon lies under 5 eV.", "At 633 nm, by axis, ε is 8.3 + 14i across c and 3.3 + 6.0i along c. Depending on the polarisation, it reflects 43% across c and 27% along c, a contrast of 15 points by the unrounded values.", "Between 0.5 and 5 eV, a small sphere of it in water absorbs with its most prominent peak at 1.81 eV, where its cross-section for each volume is 12 μm² per μm³ and ε is 0.51 + 7.9i for the polarisation that absorbs most. By 5 eV that cross-section has risen further, to 52. The sphere's plasmon needs ε₁ near −3.5 and a small ε₂.", "From 5.82 eV to 6.97 eV, ε₁ is negative for one polarisation and positive for another, and that is the widest of several such stretches. But to count as hyperbolic it has to be larger in size than ε₂ in both, and no such range is 0.05 eV wide. Within that stretch it comes nearest at 6.28 eV, where ε is −2.0 + 5.0i across c and 1.6 + 4.5i along c."]}, "run_times": {"this_property": ["r²SCAN+rVV10 single point with independent-particle optics (12 atoms, 300 k-points, 211 bands, k·p interpolation between the k-points): 2.6 min on 4 vCPUs (AMD EPYC)."]}}